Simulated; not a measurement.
{"formula": "Mn2PdAu9", "space_group": "P4/mmm", "property": "electric field gradients and quadrupole couplings", "method": {"name": "r²SCAN", "program": "dft", "known_error": "These runs use the DFT code's usual PAW data, as the ground state did."}, "notes": ["The gradients are for atoms at rest. Vzz is the tensor's principal value of largest size. A coupling is the size of eQVzz/h, for the isotope's tabulated quadrupole moment Q (Stone, IAEA, INDC(NDS)-0833, 2021). A site's number counts its element's sites in the structure's order.", "Spin–orbit coupling is left out, which can move the gradients at and beside Au. In our tests it moved some heavy elements' by next to nothing, and Bi's in Bi₂Se₃ by over half.", "The gradients are those of the magnetic state, whose order, uneven filling of the orbitals or slight distortion can give a site a gradient or an asymmetry that the structure's symmetry forbids. Where it makes a site's atoms differ, the largest is given. An NQR line leaves out the hyperfine field of that order, which would split it.", "The remaining notes are on the crystal's structure and ground state.", "r²SCAN can give a metal moments that are too large, or that the real one lacks, and can choose the wrong order."], "caution": "Some of these results are doubtful; see the notes after them.", "structure": {"cell": {"a": 4.101, "c": 12.126}, "sites": [["Mn", "2g", 0, 0, 0.329], ["Pd", "1a", 0, 0, 0], ["Au", "1c", 0.5, 0.5, 0], ["Au", "2e", 0, 0.5, 0.5], ["Au", "2h", 0.5, 0.5, 0.333], ["Au", "4i", 0, 0.5, 0.167]], "relaxed_in": "r²SCAN", "starting_structure": "a calculated one from the Alexandria database"}, "values": {"sites": {"Mn": {"Vzz_1e21_V_per_m2": -0.34, "asymmetry": 0.0, "isotope": "55Mn", "quadrupole_coupling_size_MHz": 2.73, "highest_NQR_line_MHz": 0.819}, "Pd": {"Vzz_1e21_V_per_m2": null}, "Au1": {"Vzz_1e21_V_per_m2": 4.18, "asymmetry": 0.0, "Vzz_axis": "along c", "isotope": "197Au", "quadrupole_coupling_size_MHz": 55.3, "highest_NQR_line_MHz": 27.7}, "Au2": {"Vzz_1e21_V_per_m2": -4.95, "asymmetry": 0.61, "Vzz_axis": "at right angles to c", "isotope": "197Au", "quadrupole_coupling_size_MHz": 65.4, "highest_NQR_line_MHz": 34.7}, "Au3": {"Vzz_1e21_V_per_m2": -6.46, "asymmetry": 0.0, "Vzz_axis": "along c", "isotope": "197Au", "quadrupole_coupling_size_MHz": 85.4, "highest_NQR_line_MHz": 42.7}, "Au4": {"Vzz_1e21_V_per_m2": -1.59, "asymmetry": 0.6, "Vzz_axis": "at right angles to c", "isotope": "197Au", "quadrupole_coupling_size_MHz": 21.0, "highest_NQR_line_MHz": 11.1}}}, "ground_state": {"method": "r²SCAN", "program": "dft", "energy_above_hull_meV_per_atom": 35, "magnetic_order": "antiferromagnetic"}, "notes_on_the_results": {"notes": ["In 10²¹ V/m², Vzz comes out as +0.4 (asymmetry 0.00) at Pd. That isn't given as a value, since it changes much with the k-points.", "At Au4, a coarser mesh of k-points changes the gradient by 12%.", "By Löwdin's projections in the DFT code, Au1's d orbitals hold 9.75 electrons, and dxy + dx²−y² − (dxz + dyz)/2 − dz² is +0.01, with z along the axis of Vzz; Au2's d orbitals hold 9.74 electrons, and dxy + dx²−y² − (dxz + dyz)/2 − dz² is 0.00, with z along the axis of Vzz; Au3's d orbitals hold 9.74 electrons, and dxy + dx²−y² − (dxz + dyz)/2 − dz² is 0.00, with z along the axis of Vzz. These counts move charge from anions to cations, so they compare only between sites with like neighbours, and to about 0.03 electron. A positive imbalance makes Vzz more positive, but uneven p orbitals, which aren't counted, often outweigh it.", "The gradient at Au1, Au2, Au3 and Au4 is less sure than the known error says. Those of linear gold(I) were 11 to 38% too small, and those of square-planar gold(III) up to 1.9 mm/s off, most of all where the measured one is near zero.", "At Mn, a coarser mesh of k-points may change the gradient by up to a quarter, or by 0.04 × 10²¹ V/m² where it is small."]}, "run_times": {"this_property": ["r²SCAN single point with electric field gradients (24 atoms, 484 k-points, spin-polarised): 98 s on 16 vCPUs (AMD EPYC).", "r²SCAN single point with electric field gradients on a coarser k-mesh as a check (24 atoms, 242 k-points, spin-polarised): 3.2 min on 16 vCPUs (Intel Xeon).", "r²SCAN single point (24 atoms, 242 k-points, spin-polarised): 2.4 min on 16 vCPUs (Intel Xeon).", "Together these used 1.9 vCPU-hours."]}}